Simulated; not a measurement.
{"step": "Ta(CH3)3Cl2* → Ta(CH2)(CH3)2Cl2* + H*", "covered_by": "Al*, 24 in the cell, or 17.2 a nm²", "face": "Al₃Ta(110)", "about": "Part of a network of reactions for the thermal atomic layer deposition of Al3Ta on itself. The slab was cut from the crystal at rev-vdW-DF2's lattice (a = 3.846, c = 8.550 Å), and is 8.1 Å thick, with its lowest 57% of atoms held and Al outermost. In rev-vdW-DF2 it had the lowest surface energy of 23 endings of 9 low-index faces that aren't polar, each in its smallest cell, at chemical potentials midway between those of the film's equilibria with its two neighbouring solids. In rev-vdW-DF2's tests of this slab with Cl, CO and an adatom, a finer k-mesh than the energies' moved an energy of adsorption by up to 0.01 eV (0.7%), a wider cell (where the site was the same) by 0.01 eV (0.6%), and more held layers by 0.04 eV (2.3%), where the percentages are of those energies' mean size.", "method": "Plane-wave PAW DFT in our DFT code. rev-vdW-DF2 made the structures and vibrations, from starts that learned potentials proposed, and r²SCAN+rVV10, optB88-vdW and RPBE are single points on those structures. optB88-vdW is close kin to rev-vdW-DF2, so their agreement shows little. RPBE has no dispersion, so it binds large fragments too weakly, to the slab and to each other. A star marks what is adsorbed. Energies are electronic, with no zero-point energy unless they say so. PET-MAD ran with D3 dispersion. The slab is Al66Ta18, with its lowest 48 atoms held, in a cell of 1.40 nm² by 30 Å, with a dipole correction. Its k-mesh is 2×2 shifted for structures and 3×3 for energies, which are extrapolated from a Gaussian smearing of 0.2 eV. Each energy had a search for lower electronic states. rev-vdW-DF2's also tested for a magnet, and the other methods have spin only where it found one. In a bond or a structure the slab's atoms are marked (s) and the layer's (l), and z is from the slab's highest atom under the layer alone. Atoms count as bonded within 1.22 times the sum of their covalent radii plus 0.1 Å, and hollows of different stacking aren't told apart. Wavenumbers are with the slab held still, so by the reduced mass the stretch of a bond to one of its atoms is too low, by up to about half where that atom is much the lighter. The layer is held still too, so the stretch of a heavy atom's bond to one of its light atoms can be several times too low. The layer serves as the surface. Its atoms stay near their places in the lowest arrangement found in which all touch the slab, and none of the slab's moves by over about 1.8 Å. Each energy is taken against that layer alone. Whatever the equation names is added to the whole layer. Whether such a layer would form, or last at a process's temperature, isn't tested here. Each reactant and product is at its lowest found, in a cell of its own with the whole layer. But Ta(CH3)3Cl2* was sought by landing the free molecule, so a lower form may lie behind a barrier. A path may pass through such a form, and the values still count from the given one.", "the_layer_alone_in_rev-vdW-DF2": {"copies_by_their_bonds": {"Al to 1 Al": 12, "Al to 5 Al": 6, "Al to 4 Al and 1 Ta": 6}, "contacts_of_bonding_length_between_copies": {"Al–Al": 72}}, "search": "The learned potential PET-MAD began 18 scans and 40 guesses with the bonds half made, and refined the lowest. DFT tried 3 of its lowest paths, and a lower one may exist. Moves between sites are taken to be faster than the step.", "known_errors": ["Against 15 barriers of small molecules on Ru, Rh, Ir and NiAl, derived from measurements (three are those of functionals that match molecular beams, one of them RPBE), the mean absolute error was 0.41 eV (46% of the mean size) in rev-vdW-DF2, 0.50 (55%) in r²SCAN+rVV10, 0.35 (39%) in optB88-vdW and 0.16 (18%) in RPBE. On average rev-vdW-DF2 put the 7 from the gas 0.56 eV (77%) too low, the 5 splittings on the surface 0.29 eV (31%) too low and the 3 recombinations 0.28 eV (22%) too high. In rev-vdW-DF2, 29 differences between them of over 0.2 eV (0.87 on average) were 58% off, and 86% had the right sign. So rev-vdW-DF2 missed our pass mark (0.2 eV and 25%, with differences under 50% off and 85% right in sign). RPBE met it. Trends between faces are barely tested. No measured case had a halogen, a precursor or a large ligand, or was on Mo or a silicide.", "In all 26 whole reactions that were checked against tabulated enthalpies (of metal halides, carbonyls and RuO₄), all four methods put the way from the gaseous precursor to the film too far uphill, by a mean 1.6 to 1.9 eV a molecule (47% to 57% of the mean size). Their spread doesn't show this error, and how it's shared among the steps is unknown.", "That check is of clean faces. Among spectators only two values were checked, water's binding among O on Ru and CO's barrier to burning among O on Rh (with 0.44 of a layer, against the measured 0.5), and the mean absolute error was 0.18 eV (20% of the mean size) in rev-vdW-DF2, 0.33 (37%) in r²SCAN+rVV10, 0.18 (21%) in optB88-vdW and 0.27 (30%) in RPBE. These are too few for a pass.", "A lower arrangement may exist. A fragment that is no step's reactant has seldom had such a start.", "Of 161 random states and tops on covered faces, a search twice as long from another seed found one lower by over 0.1 eV for 29 (18%), by 1.12 eV at most, and only a higher one for 25. It found one for 1 of the 2 that had none.", "In 14 random cases with no spin in the narrower cells, VASP's r²SCAN+rVV10 gave the saddles' heights over their two ends within 0.008 eV of this program's on average (1.0% of their mean size), and 0.04 eV at worst."], "outcome": "The top is a saddle that was converged on DFT's forces, with a negative curvature along its mode. DFT relaxations from its two sides gave the structures before and after it. Those could stop at 0.05 eV/Å, so either may be a shelf and no true minimum.", "top_above_the_reactants_eV": {"covered": {"r²SCAN+rVV10": 1.5, "optB88-vdW": 1.47, "RPBE": 1.99}, "clean": {"r²SCAN+rVV10": 0.67, "optB88-vdW": 0.69, "RPBE": 1.32}}, "top_above_the_free_molecule_eV": {"covered": {"r²SCAN+rVV10": 1.03, "RPBE": 2.26, "signs": "agree"}, "clean": {"r²SCAN+rVV10": 0.1, "optB88-vdW": 0.03, "RPBE": 1.51}}, "rise_of_the_top_from_the_clean_face_eV": {"r²SCAN+rVV10": 0.92, "optB88-vdW": 0.83, "RPBE": 0.75, "signs": "agree"}, "rates": {"about": "By transition-state theory, at kT/h over the highest in free energy of the top and the two sides, with no tunnelling, diffusion or count of equivalent paths. Where two fragments meet, a constant is per site, and is to be multiplied by both coverages. The adsorbate's atoms vibrate harmonically on a rigid slab, with imaginary modes and those under 50 cm⁻¹ raised to that, which understates the entropy of what is loosely bound. They leave out the layer's own vibrations and the entropy of its arrangements. The products apart have no energy here, so no rise to them is counted.", "°C": [200, 300, 400], "forward": {"rev-vdW-DF2_zero_point_change_to_the_top_eV": -0.18, "rev-vdW-DF2_prefactor_over_the_top_at_300_°C_per_s": "5.2e+11", "log10_rate_constant_per_s": {"rev-vdW-DF2": [-1.0, 1.2, 2.8], "r²SCAN+rVV10": [-2.4, 0.1, 1.8], "optB88-vdW": [-2.1, 0.4, 2.1], "RPBE": [-7.6, -4.2, -1.8], "range": [6.6, 5.4, 4.6], "range_without_RPBE": [1.4, 1.1, 1.0]}}, "from_the_gas": {"about": "Of an ideal gas that is trapped at every collision, and then either leaves or takes this step, on 15 sites a nm².", "collisions_per_site_and_s_at_10_Pa": [4700.0, 4300.0, 3900.0], "log10_chance_per_collision": {"rev-vdW-DF2": [-13.5, -12.0, -10.9], "r²SCAN+rVV10": [-15.1, -13.3, -12.0], "optB88-vdW": [-13.3, -11.8, -10.8], "RPBE": [-28.2, -24.2, -21.3], "range": [14.9, 12.4, 10.5], "range_without_RPBE": [1.8, 1.5, 1.2]}}}, "in_rev-vdW-DF2": {"apart": {"Ta(CH3)3Cl2*": "no bond to the slab", "H*": "H to 2 Al"}, "along_the_path": {"before": {"eV_against_the_top_on_the_structures_mesh": -1.06, "parting_C6–H7_Å": 1.1, "bonded": "no bond to the slab"}, "top": {"eV_against_the_top_on_the_structures_mesh": 0.0, "parting_C6–H7_Å": 1.62, "bonded": "Ta to 2 Al; C to 1 Al; H to 2 Al"}, "after": {"eV_against_the_top_on_the_structures_mesh": -0.91, "parting_C6–H7_Å": 2.78, "bonded": "C to 1 Al; H to 3 Al"}}, "at_the_top": {"bonds_to_the_slab_Å": {"Ta1–Al(l)": [2.95, 3.06], "C6–Al(l)": [2.19], "H7–Al(l)": [1.83, 1.9]}, "own_bonds_Å": {"Ta1–C2": 2.19, "Ta1–C6": 2.08, "Ta1–C10": 2.24, "Ta1–Cl14": 2.31, "Ta1–Cl15": 2.43}, "bader_charge_e": -1.54, "bader_charges_e": {"Ta1": 2.09, "C2": -0.45, "C6": -0.9, "C10": -0.5, "Cl14": -0.55, "Cl15": -0.68}, "work_function_eV": {"the_layer_alone": 4.35, "with_it": 4.53}, "wavenumbers_cm-1": "1040i 28 33 49 56 70 79 101 123 130 158 188 206 231 274 285 333 355 428 462 472 529 560 585 590 658 688 826 895 1150 1159 1183 1271 1355 1358 1369 1386 2792 2879 2887 2949 2954 2963 2969 3010", "structure_Å": "Ta1 0.00 0.00 5.68; C2 -1.45 -1.65 5.70; H3 -2.19 -1.42 6.49; H4 -0.90 -2.56 5.99; H5 -2.03 -1.90 4.80; C6 1.57 -1.09 4.85; H7 2.73 -0.32 4.02; H8 1.65 -2.06 4.33; H9 2.27 -1.08 5.71; C10 -1.88 1.19 5.40; H11 -1.92 2.12 4.81; H12 -1.73 1.51 6.46; H13 -2.86 0.70 5.36; Cl14 0.46 -0.05 7.93; Cl15 1.12 2.06 5.01; Al(l) -1.46 0.13 2.99; Al(l) 1.25 0.02 3.00; Al(l) 4.08 0.13 2.77"}}, "notes": ["Ta(CH3)3Cl2* is bound differently on the clean face (Cl to 1 Al), so the two faces' values are of unlike states.", "Ta(CH3)3Cl2* is taken as it lands from the gas, with no full bond from its Ta to the slab. A form with one may be much lower, and may be the one in which it lands on another face.", "In RPBE the reactant lies above the free molecule at this structure, so barriers and rates from that state mean little there."], "run_times": ["a search for a fragment's layers with the learned potential PET-MAD (114 atoms): 2,377 s on 16 vCPUs (AMD EPYC).", "anneals by molecular dynamics, and relaxations with a learned potential, and not DFT (108 atoms): 143 s on one shared H100.", "relaxations with a learned potential, and not DFT (108 atoms): 1 s on one shared H100.", "rev-vdW-DF2 relaxation of a slab in our DFT code, 2 runs (108 atoms): 69 to 72 s each on 16 vCPUs (AMD EPYC, Intel Xeon).", "rev-vdW-DF2 single point on a slab in our DFT code, with a search for lower electronic states, 4 runs (108 to 123 atoms): 59 to 423 s each on 16 vCPUs (AMD EPYC, Intel Xeon).", "a search for a fragment's poses with the learned potential PET-MAD (123 atoms): 991 s on 16 vCPUs (Intel Xeon).", "a search for a step's saddles with the learned potential PET-MAD (123 atoms): 2,679 s on 16 vCPUs (AMD EPYC).", "rev-vdW-DF2 search for a saddle and its ends in our DFT code, with the learned potential PET-MAD choosing the steps (123 atoms): 6,622 s on 16 vCPUs (Intel Xeon).", "r²SCAN+rVV10 single point on a slab in our DFT code, with a search for lower electronic states, 2 runs (108 to 123 atoms): 338 to 368 s each on 16 vCPUs (Intel Xeon).", "optB88-vdW single point on a slab in our DFT code, with a search for lower electronic states, 2 runs (108 to 123 atoms): 53 to 101 s each on 16 vCPUs (AMD EPYC, Intel Xeon).", "RPBE single point on a slab in our DFT code, with a search for lower electronic states, 2 runs (108 to 123 atoms): 61 to 85 s each on 16 vCPUs (Intel Xeon).", "rev-vdW-DF2 force constants of an adsorbate by finite differences in our DFT code, 3 runs (123 atoms): 884 to 1,275 s each on 16 vCPUs (Intel Xeon)."]}